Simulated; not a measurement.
{"formula": "Ca4Al2N", "space_group": "I4_1/amd", "property": "electric field gradients and quadrupole couplings", "method": {"name": "r²SCAN", "program": "dft", "known_error": "In our tests on 74 crystals, 83 quadrupole couplings of various elements lay typically 10% from the measured ones, and within 25% four times in five, though small ones can be far off."}, "notes": ["The gradients are for atoms at rest. Vzz is the tensor's principal value of largest size. A coupling is the size of eQVzz/h, for the isotope's tabulated quadrupole moment Q (Stone, IAEA, INDC(NDS)-0833, 2021). A site's number counts its element's sites in the structure's order."], "caution": "Some of these results are doubtful; see the notes after them.", "structure": {"origin_choice": 2, "cell": {"a": 4.829, "c": 28.691}, "sites": [["Ca", "8e", 0, 0.25, 0.1244], ["Ca", "8e", 0, 0.25, 0.7932], ["Al", "8e", 0, 0.25, 0.2801], ["N", "4a", 0, 0.75, 0.125]], "relaxed_in": "r²SCAN", "starting_structure": "a calculated one, made by putting other elements into a structure from the Materials Project or the Crystallography Open Database and relaxing it with the learned potential PET-OMat"}, "values": {"sites": {"Ca1": {"Vzz_1e21_V_per_m2": -9.43, "asymmetry": 0.05, "isotope": "43Ca", "quadrupole_coupling_size_MHz": 9.31, "highest_NQR_line_MHz": 1.99}, "Ca2": {"Vzz_1e21_V_per_m2": -4.29, "asymmetry": 0.22, "isotope": "43Ca", "quadrupole_coupling_size_MHz": 4.23, "highest_NQR_line_MHz": 0.902}, "Al": {"Vzz_1e21_V_per_m2": -0.92, "asymmetry": 0.36, "Vzz_axis": "at right angles to c", "isotope": "27Al", "quadrupole_coupling_size_MHz": 3.26, "highest_NQR_line_MHz": 0.955}, "N": {"Vzz_1e21_V_per_m2": -0.53, "asymmetry": 0.0, "isotope": "14N", "quadrupole_coupling_size_MHz": 0.264, "highest_NQR_line_MHz": 0.198}}}, "ground_state": {"method": "r²SCAN", "program": "dft", "energy_above_hull_meV_per_atom": 0, "magnetic_order": "none"}, "notes_on_the_results": {"notes": ["At Al, a coarser mesh of k-points changes the gradient by 7%.", "By Löwdin's projections, Al's p orbital along the axis of Vzz holds 0.97 electrons, and the two across it 0.82 each on average. These counts move charge from anions to cations, so they compare only between sites with like neighbours, and to about 0.03 electron. In our tests an imbalance of under 0.2 electron followed the gradient poorly.", "At Ca1, Ca2 and N, a coarser mesh of k-points may change the gradient by up to a quarter, or by 0.04 × 10²¹ V/m² where it is small."]}, "run_times": {"this_property": ["r²SCAN single point with electric field gradients (14 atoms, 675 k-points): 10 s on 16 vCPUs (AMD EPYC).", "r²SCAN single point with electric field gradients (14 atoms, 256 k-points): 13 s on 4 vCPUs (AMD EPYC).", "r²SCAN single point (14 atoms, 256 k-points): 23 s on 4 vCPUs (AMD EPYC).", "Together these used 5.1 vCPU-minutes."]}}